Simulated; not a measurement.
{"material": "amorphous Sb₁₄Sn₁₀Te₇₆", "nominal_atomic_percent": {"Sb": 14.0, "Sn": 10.0, "Te": 76.0}, "how_its_cells_were_made": "A learned potential (a NEP) cooled 6 melts of about 100 atoms (starting temperature 1200 K) at 0.7 to 2.1 K/ps, under 0.3 GPa, and another, PET-MAD, annealed them. VASP, in r²SCAN+rVV10 without spin, then relaxed each glass's atoms and volume at 0 K. The melts were cooled under a load, which was chosen to bring six trial glasses near their measured densities. So fast a quench leaves more disorder than a real glass has, and the composition may really crystallise or unmix.", "cell": "Number 2 of 6. One cell's values scatter about the glass's.", "atoms_in_the_cell": {"Sb": 14, "Sn": 10, "Te": 76}, "structure": {"method": "A learned potential's quench, last relaxed in r²SCAN+rVV10 by our DFT code.", "cubic_cell_side_angstrom": 15.264, "positions_angstrom": {"Sb": [[1.2, 0.7, 2.74], [7.73, 4.8, 3.62], [13.8, 14.08, 14.74], [6.08, 7.61, 10.12], [9.36, 13.46, 14.37], [14.49, 13.85, 5.73], [4.24, 3.15, 2.19], [5.26, 12.56, 14.49], [14.87, 5.91, 6.56], [8.37, 13.05, 6.37], [7.01, 8.59, 5.73], [14.78, 9.83, 5.35], [14.29, 8.98, 9.41], [6.11, 0.73, 11.93]], "Sn": [[10.67, 8.62, 0.08], [5.37, 12.04, 8.71], [12.03, 12.59, 11.55], [11.25, 4.11, 6.38], [3.57, 4.68, 9.35], [11.1, 5.23, 12.59], [2.33, 7.87, 11.94], [11.1, 7.51, 4.41], [7.65, 9.39, 1.43], [3.0, 8.76, 7.44]], "Te": [[9.55, 1.58, 8.49], [4.09, 0.21, 2.01], [2.12, 11.79, 3.84], [4.19, 2.31, 13.29], [14.37, 14.73, 8.42], [6.05, 7.33, 2.82], [4.64, 6.26, 0.58], [1.35, 6.8, 9.28], [5.24, 3.73, 4.73], [8.97, 9.87, 4.13], [13.21, 8.92, 2.68], [9.84, 6.38, 1.85], [13.72, 1.28, 5.41], [1.56, 3.83, 3.25], [5.04, 14.75, 4.6], [0.73, 10.78, 7.93], [1.45, 2.78, 9.6], [1.38, 7.71, 4.93], [4.54, 5.75, 11.79], [12.01, 12.11, 5.39], [9.54, 13.94, 11.48], [9.16, 6.12, 6.3], [10.39, 9.03, 11.47], [14.97, 4.87, 10.9], [8.72, 13.03, 2.19], [12.24, 11.65, 14.19], [13.81, 14.81, 11.92], [8.91, 7.42, 13.29], [3.43, 9.91, 14.11], [12.93, 7.15, 14.01], [9.73, 2.58, 4.45], [5.03, 10.66, 6.04], [11.02, 0.52, 15.06], [11.0, 4.09, 0.76], [15.03, 9.55, 12.24], [5.67, 11.48, 1.86], [0.59, 7.85, 0.48], [11.37, 1.31, 11.78], [13.11, 5.13, 4.4], [4.1, 9.76, 10.35], [12.11, 11.45, 2.69], [8.23, 11.5, 8.92], [13.51, 1.45, 2.66], [4.45, 13.77, 11.29], [1.75, 14.36, 9.45], [1.65, 5.94, 14.05], [0.25, 13.14, 2.27], [6.11, 8.64, 13.81], [5.64, 2.57, 9.15], [5.27, 6.43, 7.66], [7.25, 11.13, 13.04], [8.64, 8.86, 8.07], [0.99, 12.49, 14.5], [3.14, 1.01, 7.96], [6.32, 14.53, 7.55], [13.5, 5.31, 0.76], [12.75, 8.36, 6.84], [11.12, 14.75, 2.43], [10.59, 14.74, 7.03], [13.31, 3.18, 12.8], [12.11, 10.96, 9.29], [13.04, 4.28, 8.74], [7.37, 2.96, 1.29], [7.75, 2.35, 6.47], [2.31, 13.85, 5.67], [2.9, 9.15, 1.47], [1.07, 11.93, 11.7], [1.57, 3.74, 6.05], [7.85, 4.33, 10.0], [8.8, 3.03, 12.25], [6.94, 15.01, 14.64], [0.75, 1.45, 0.01], [6.77, 4.88, 14.66], [11.56, 6.66, 10.0], [7.75, 15.11, 3.8], [2.56, 0.0, 13.7]]}}, "density": {"method": "The volume that VASP's r²SCAN+rVV10 gave after the learned potential's quench.", "known_error": "It was about 4% under the measured density in 32 chalcogenide glasses and films.", "g_per_cm3": 5.88}, "thermal_conductivity": {"method": "Calculated by the harmonic theory of Allen and Feldman, in r²SCAN+rVV10 without spin, by our plane-wave PAW DFT code. That relaxed the cell's atoms again at its volume, to 0.003 eV/Å, and found its force constants by perturbation theory, at 300 eV and Γ. They were interpolated to 4×4×4 wavevectors. The long-ranged forces of the Born charges are left out in this cell, where the filled and empty levels at that k-point, which may be a defect's, lie within 0.5 eV, and the levels there are smeared by 0.05 eV. A mode's diffusivity sums its couplings to the others by the heat flux, and we gave that sum's delta function a Gaussian's standard deviation of 0.26 meV, which is four spacings of the lower half of the modes. The modes have Bose–Einstein statistics, and the structure is frozen at every temperature. Anharmonicity, the long free paths of sound waves, any electrons' heat and a film's interfaces are left out.", "known_error": "It usually reads low, and it failed its check on changes. For about 35 chalcogenide glasses and films at room temperature, it gave a median of about 0.75 of the measured value, and 0.6 to 1.15 for eight in ten. Most bulk selenides read about 0.7, as did Ge₂Sb₂Te₅, the best-measured film, while one laboratory's films and two Te-rich glasses mostly read high. It followed the changes among bulk Ge–Ga–Se glasses, but among like tellurides it did worse than assuming none. Other temperatures are unchecked, and many such glasses soften or crystallise below 600 K.", "at_300_k_w_per_m_k": 0.147, "along_x_y_and_z_at_300_k_w_per_m_k": [0.164, 0.144, 0.132], "by_temperature_w_per_m_k": {"100 K": 0.138, "150 K": 0.143, "200 K": 0.145, "250 K": 0.146, "300 K": 0.147, "400 K": 0.147, "500 K": 0.147, "600 K": 0.148}}, "notes_on_the_results": {"remarks": ["3 of the 6 melts showed Bragg peaks at first, and ended amorphous only when cooled again, faster."]}, "run_times": ["r²SCAN+rVV10 relaxation, perturbation theory and Allen–Feldman sums in our DFT code (100 atoms): 2,856 s on 16 vCPUs (AMD EPYC)."]}